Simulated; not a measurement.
{"formula": "CsRb2BiBr6", "space_group": "P2_1/c", "property": "orbital make-up of the electronic states", "method": {"name": "r²SCAN+rVV10, with Löwdin's projections of the states", "program": "our DFT code", "known_error": "In our tests on 61 crystals, our DFT code and VASP agreed within 0.05 eV on a centre and 1 point on a share nine times in ten, but another choice of orbitals often changes a share by 10 to 60% of itself, and typically moves a centre by 0.1 eV, or by 0.3 for an early metal's d and 0.7 for a metal's p."}, "notes": ["Our DFT code projects the states on free atoms' orbitals, made orthogonal by Löwdin's method, and our own script averages over energy, so counts and shares are approximate.", "A shell's centre is the mean energy of the middle 80% of its filled states, over all its element's atoms, and its marks are the means around their 10% and 90% points. Its count includes its share of the bonds, so a formally empty shell has one too.", "Energies are from the valence-band top, and states are counted down to −17 eV. A shell may have gaps between its marks, so its centre is a mean and needn't be a level. Weight in a distant band can pull a mark far out, and the centre too.", "The shares of the highest filled and the lowest empty state are means over any states that are degenerate with them. Those within 0.3 eV can differ, since a flatter band nearby can outweigh that state.", "The rest of the states lies in shells that aren't named, such as most elements' outer s, or in no orbital, as between the atoms. Most metals' empty p shells aren't projected on, so their neighbours' counts and shares take in part of that weight.", "The empty d shell of Cs isn't projected on, so the other atoms' shares take in part of that weight.", "These states are calculated without spin–orbit coupling, which would split Bi 6p, Br 4p, Cs 5p and Rb 4p.", "The remaining notes are on the crystal's structure and ground state.", "Without spin–orbit coupling, the gap in r²SCAN+rVV10 of a compound of Pb, Bi or Po can be far wider than the real one, as it is in PbTe and Bi₂Te₃.", "With spin–orbit coupling a gap in r²SCAN+rVV10 is usually too narrow, so it needn't be nearer the real one than the gap without."], "structure": {"cell": {"a": 7.993, "b": 8.932, "c": 13.145, "beta": 121.71}, "sites": [["Cs", "2a", 0, 0, 0], ["Rb", "4e", 0.2, 0.088, 0.7387], ["Bi", "2d", 0.5, 0, 0.5], ["Br", "4e", 0.1551, 0.1619, 0.4482], ["Br", "4e", 0.2637, 0.7333, 0.4051], ["Br", "4e", 0.4345, 0.0836, 0.2718]], "relaxed_in": "r²SCAN+rVV10", "starting_structure": "a calculated one from the Alexandria database"}, "values": {"filled_shells": {"Cs 5p": {"electrons_per_atom": 6.0, "centre_eV": -6.82, "lower_mark_eV": -6.9, "upper_mark_eV": -6.7}, "Rb 4p": {"electrons_per_atom": 6.0, "centre_eV": -9.29, "lower_mark_eV": -9.4, "upper_mark_eV": -9.2}, "Bi 6s": {"electrons_per_atom": 2.0, "centre_eV": -9.09, "lower_mark_eV": -12.4, "upper_mark_eV": -2.5}, "Bi 6p": {"electrons_per_atom": 2.0, "centre_eV": null, "lower_mark_eV": null, "upper_mark_eV": -2.7}, "Br 4p": {"electrons_per_atom": 5.6, "centre_eV": -1.1, "lower_mark_eV": -2.5, "upper_mark_eV": -0.4}}, "shares_within_0.3_eV_of_the_valence_band_top_percent": {"Br 4p": 86, "Bi 6s": 12, "the rest": 2}, "shares_within_0.3_eV_of_the_conduction_band_bottom_percent": {"Bi 6p": 58, "Br 4p": 25, "the rest": 16}, "shares_of_the_highest_filled_state_percent": {"Br 4p": 86, "Bi 6s": 12, "the rest": 1}, "shares_of_the_lowest_empty_state_percent": {"Bi 6p": 54, "Br 4p": 23, "the rest": 23}}, "ground_state": {"method": "r²SCAN+rVV10", "program": "our DFT code", "energy_above_hull_meV_per_atom": 38, "magnetic_order": "none"}, "notes_on_the_results": {"notes": ["Part of Bi 6p lies far down, among the s bands, which pull its lower mark down to −12.3 eV, and can pull its centre too, which comes out at −3.60 eV, so neither is given as a value.", "The highest energy at which Cs 5p holds most of the states is −6.75 eV, and the next band begins 3.75 eV above that. The highest energy at which Rb 4p holds most of the states is −9.10 eV, and the next band begins 2.20 eV above that."]}, "run_times": {"this_property": ["Our DFT code, r²SCAN+rVV10 single point with density of states (20 atoms, 36 k-points, 245-point k-mesh for the density of states): 2.1 min on 16 vCPUs (Intel Xeon)."]}}